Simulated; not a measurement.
{"conductor": "Ni2Si (δ phase)", "space_group": "Pnma (62)", "shape": "a free-standing wire along [100]", "atoms_in_the_bare_cut's_repeat": "Ni16Si8", "nominal_diameter_nm_at_r²SCAN's_lattice": 0.81, "series": ["The wires of Ni2Si (δ phase) along [100]", "Conductors' bare wires of about 0.8 nm in diameter"], "about": "The ballistic conductance counts the channels that are open along the current, with the atoms at rest. It's the most that this perfect periodic structure could pass, with ideal contacts, and isn't a resistivity: a real line conducts far less once it's longer than a mean free path, and roughness can scatter its surface's states most.", "method": "Plane-wave PAW DFT in VASP, in r²SCAN, PBEsol and RPBE, at 450 eV, with the datasets Si and Ni, about 11 Å of vacuum and no dipole correction. The structure is r²SCAN's, and in PBEsol and RPBE it's scaled evenly to that method's own bulk volume, without being relaxed again. The self-consistent run, which gives the work function, has a Gaussian smearing of 0.06 eV, and k-points that span 60 Å or more. In its fixed potential we took the bands and their slopes at 39 k-points in r²SCAN, on a mesh that is 3 times as fine near the Fermi level. Our own script then continued each level linearly across its cell of that mesh, found the chemical potential at 300 K, and averaged the number of open channels over the electrons' energies. The bulk's values are calculated likewise, along the same direction. The nominal diameter and cross-section are those of a cylinder that holds the conductor's atoms at the bulk's mean volume for an atom. The excess energy is at 0 K, over as much of the bulk crystal as its atoms make. 1 fΩ m² is 10⁻¹⁵ Ω m², and one quantum is 77.5 µS.", "structure_found_by": "Of the round cuts of about this diameter through the crystal, we took the one that breaks the fewest bonds for its girth and keeps near the formula, by a count of bonds and not by DFT. It keeps r²SCAN's bulk lattice along its axis, in the shortest repeat. PBEsol relaxed all its atoms, both as cut and from a shaken start with no symmetry. The shaken one ended no lower, to within 8 meV, so r²SCAN then relaxed the other. Longer repeats and other packings weren't searched, so it needn't be the lowest form, and a real wire might reconstruct or break up. r²SCAN's relaxation has 0.1 eV of smearing, and k-points that span 80 Å or more. With those it also tried a start with parallel moments and one with mixed signs. No moment of 0.1 μB stayed that lowers the cell by 3 meV, so the final runs start with no spin. r²SCAN was also searched again with its final run's settings, from parallel and mixed moments, and the lowest settled state is taken if it's over 3 meV lower, in that method alone and with no further relaxation.", "tests": "Our sums gave free electrons' exact conductance within 1% in one, two and three dimensions, but they can miscount at a node or a small gap, usually upwards, unless the mesh there is very fine. Several metals' bulk conductances are within about 1% of those that a second code, our DFT code, gave by another method, and CoSi's and CuAl2's within 3%. A finer mesh moved most tested bulks' by at most about 1%. In six wires, of Cu, Ru, Mo, NiAl, CoSi and NbAs, a cutoff of 600 eV, 5 Å more vacuum or denser k-points in the self-consistent run moved r²SCAN's conductance by at most 1.3%, its excess energy by 0.2% and its work function by 0.09 eV (2%). Two other settings matter more. ", "lab_check": "The conductance hasn't been checked against measurements. The work functions missed our check, on 24 clean faces of ten elements, in films of 1.5 nm or more, against Derry, Kern and Worth's recommended values (as arXiv:1902.07811 quotes them). On average r²SCAN's were 0.28 eV (5.9%) off, PBEsol's 0.20 eV (4.2%) and RPBE's 0.41 eV (8.7%), mostly too low, where our mark was 5%. Their changes between faces were 38 to 43% off, against a mark of 35%, though about 89% had the right sign.", "doubts": ["Some of these results are doubtful; see the notes after them."], "results": {"r²SCAN": {"ballistic_conductance_along": {"[100]": {"in_quanta_of_2e2_over_h": 2.33, "per_area_of_the_cross_section_per_fOhm_m2": 0.349, "the_bulk's_per_fOhm_m2": 0.68, "over_the_bulk's": 0.513, "quanta_with_the_chemical_potential_shifted_by_eV": {"-0.2": 2.94, "-0.1": 3.25, "+0.1": 3.98, "+0.2": 5.21}, "conductivity_over_the_bulk's_if_all_states_had_one_lifetime": 0.32}}, "density_of_states_at_the_chemical_potential_per_eV_and_atom_of_the_conductor": 0.396, "the_bulk's_density_of_states": 0.499, "work_function_eV": 4.82, "excess_energy_eV_per_atom": 0.774, "excess_energy_per_nominal_surface_J_m2": 2.36}, "PBEsol": {"lengths_scaled_by": 0.9987, "ballistic_conductance_along": {"[100]": {"in_quanta_of_2e2_over_h": 2.46, "per_area_of_the_cross_section_per_fOhm_m2": 0.369, "the_bulk's_per_fOhm_m2": 0.686, "over_the_bulk's": 0.538, "quanta_with_the_chemical_potential_shifted_by_eV": {"-0.2": 3.24, "-0.1": 3.28, "+0.1": 4.02, "+0.2": 5.48}, "conductivity_over_the_bulk's_if_all_states_had_one_lifetime": 0.302}}, "density_of_states_at_the_chemical_potential_per_eV_and_atom_of_the_conductor": 0.475, "the_bulk's_density_of_states": 0.523, "work_function_eV": 4.86, "excess_energy_eV_per_atom": 0.806, "excess_energy_per_nominal_surface_J_m2": 2.47}, "RPBE": {"lengths_scaled_by": 1.0194, "ballistic_conductance_along": {"[100]": {"in_quanta_of_2e2_over_h": 2.51, "per_area_of_the_cross_section_per_fOhm_m2": 0.361, "the_bulk's_per_fOhm_m2": 0.659, "over_the_bulk's": 0.548, "quanta_with_the_chemical_potential_shifted_by_eV": {"-0.2": 3.19, "-0.1": 3.47, "+0.1": 4.02, "+0.2": 5.47}, "conductivity_over_the_bulk's_if_all_states_had_one_lifetime": 0.307}}, "density_of_states_at_the_chemical_potential_per_eV_and_atom_of_the_conductor": 0.549, "the_bulk's_density_of_states": 0.561, "work_function_eV": 4.65, "excess_energy_eV_per_atom": 0.638, "excess_energy_per_nominal_surface_J_m2": 1.87}}, "agreement_on_the_conductance_per_area": {"[100]": {"range_across_methods_as_percent_of_their_mean": 6, "it_is": "below the bulk's in every method"}}, "inside_the_wire": {"about": "In r²SCAN. The shares of the conductance along [100] weigh each state by its projections on the atoms' spheres, which favour d orbitals.", "a_bond_joins_atoms_of_the_ideal_cut_within_A": 2.78, "percent_of_the_bulk's_bonds_lost": 28, "mean_change_in_a_bond's_length_percent": -1.2, "widest_distance_across_between_nuclei_A": 6.8, "percent_of_atoms_that_lost_a_bond": 75, "percent_of_the_conductance_on_those": 80}, "structure_in_r²SCAN": {"repeat_A": [[4.9354, 0.0, 0.0]], "currents'_directions": {"[100]": [1.0, 0.0, 0.0]}, "atoms_A": [["Ni", 1.688, 5.847, 7.867], ["Si", 3.998, 5.969, 8.259], ["Ni", 0.16, 4.155, 8.944], ["Ni", 3.422, 4.221, 7.059], ["Si", 1.028, 4.012, 6.827], ["Ni", 2.606, 4.056, 9.314], ["Ni", 4.773, 5.811, 5.753], ["Si", 1.337, 5.998, 10.19], ["Ni", 3.991, 5.857, 10.558], ["Ni", 1.08, 2.005, 8.067], ["Si", 3.516, 2.078, 7.952], ["Ni", 2.282, 5.829, 5.521], ["Ni", 0.265, 7.661, 8.922], ["Ni", 3.407, 7.564, 6.854], ["Si", 0.928, 7.615, 6.693], ["Ni", 2.714, 7.543, 9.265], ["Si", 3.515, 3.992, 4.758], ["Ni", 4.713, 2.355, 5.978], ["Ni", 0.951, 4.008, 11.245], ["Si", 1.775, 2.143, 10.226], ["Ni", 4.299, 2.161, 10.072], ["Ni", 1.001, 3.966, 4.583], ["Ni", 2.263, 2.356, 5.957], ["Si", 3.512, 3.798, 11.393]]}, "notes_on_the_results": {"doubts": ["An atom moved by 0.6 Å from the ideal cut, so this has partly rebuilt itself, and may no longer have the named faces or the crystal's packing.", "In r²SCAN, PBEsol and RPBE the conductance changes by over half within 0.1 eV of the chemical potential, so a small error in the levels would move it much."]}, "run_times": ["r²SCAN relaxation of a bulk crystal, in VASP, 2 runs (12 atoms): 238 to 908 s each on 16 vCPUs (AMD EPYC, Intel Xeon).", "r²SCAN bands of a bulk crystal, in VASP (12 atoms): 1,450 s on 32 vCPUs (AMD EPYC).", "PBEsol relaxation of a bulk crystal, in VASP, 2 runs (12 atoms): 142 to 375 s each on 16 vCPUs (AMD EPYC, Intel Xeon).", "PBEsol bands of a bulk crystal, in VASP (12 atoms): 444 s on 32 vCPUs (AMD EPYC).", "RPBE relaxation of a bulk crystal, in VASP, which ended unfinished (12 atoms): 739 s on 16 vCPUs (Intel Xeon).", "RPBE relaxation of a bulk crystal, in VASP (12 atoms): 558 s on 16 vCPUs (AMD EPYC).", "RPBE bands of a bulk crystal, in VASP (12 atoms): 867 s on 32 vCPUs (AMD EPYC).", "PBEsol relaxation of a wire, in VASP, 2 runs (24 atoms): 899 to 1,076 s each on 32 vCPUs (AMD EPYC).", "r²SCAN relaxation of a wire, in VASP (24 atoms): 1,151 s on 32 vCPUs (AMD EPYC).", "r²SCAN single point of a wire, in VASP, 4 runs (24 atoms): 662 to 1,331 s each on 32 vCPUs (AMD EPYC, Intel Xeon).", "r²SCAN bands of a wire, in VASP (24 atoms): 1,727 s on 32 vCPUs (AMD EPYC).", "r²SCAN single point of a bulk crystal, in VASP (12 atoms): 875 s on 16 vCPUs (AMD EPYC).", "PBEsol bands of a wire, in VASP (24 atoms): 538 s on 32 vCPUs (AMD EPYC).", "PBEsol single point of a bulk crystal, in VASP (12 atoms): 284 s on 16 vCPUs (AMD EPYC).", "RPBE bands of a wire, in VASP (24 atoms): 1,360 s on 32 vCPUs (Intel Xeon).", "RPBE single point of a bulk crystal, in VASP (12 atoms): 299 s on 16 vCPUs (Intel Xeon)."]}